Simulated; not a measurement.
{"formula": "CaLaPd4Si4", "space_group": "P4/mmm", "property": "relaxed structure and formation energy", "method": {"name": "r²SCAN", "program": "dft", "known_error": "On alloys and other crystals with few anions or none in our tests, it missed measured formation enthalpies by 0.05 eV per atom and volumes by 1.5% on average. Its competing phases and elements may have used one too. Put on one zero, their energies agreed within 0.13 meV per atom in nine of ten, but about one magnetic run in fifty ended in another state."}, "notes": ["A learned potential took the relaxation's first steps, and DFT finished it. No distortion of lower symmetry was looked for, except any that an order of spins or orbitals brings, so the crystal may be unstable against one.", "The hull is built from a list of measured and predicted phases of these elements, in the same method. Most of those were relaxed by a learned potential and then loosely by DFT, which in a few left the potential's cell as it was.", "In our tests the cohesive energies of 22 transition metals missed by 0.4 eV per atom on average, and a compound carries its elements' errors in proportion.", "The states at the Fermi level are averaged over about 0.1 eV.", "A label such as Si1 counts that element's sites, in the structure's order.", "Our list of phases has no other structure of this formula, so none was compared."], "values": {"formation_energy_eV_per_atom": -0.883, "energy_above_hull_meV_per_atom": 3, "cohesive_energy_eV_per_atom": 4.99, "band_gap_eV": 0.0, "states_at_fermi_level_per_eV_per_atom": 0.51, "unenhanced_sommerfeld_coefficient_mJ_per_K2_per_mol_of_atoms": 1.2, "density_g_per_cm3": 6.66, "volume_Å3_per_atom": 17.86, "magnetic_order": "none", "dimensions_of_bonding": 3, "is_polar": false, "nearest_neighbours_Å": {"Si–Si": 2.4, "Pd–Si": 2.45, "Ca–Pd": 3.22, "La–Si": 3.24}, "neighbours": {"Ca": "8 Pd at 3.22 Å and 8 Si at 3.24 Å [2 more Si at 3.72 Å]", "La": "8 Si at 3.24 Å and 8 Pd at 3.30 Å [2 more Si at 3.74 Å]", "Pd": "4 Si (2 at 2.45 and 2 at 2.49 Å), 4 Pd at 3.01 Å, 2 Ca at 3.22 Å and 2 La at 3.30 Å", "Si1": "1 Si at 2.43 Å, 4 Pd at 2.49 Å and 4 La at 3.24 Å", "Si2": "1 Si at 2.40 Å, 4 Pd at 2.45 Å and 4 Ca at 3.24 Å"}, "lowest_mixture_of_other_formulas": [{"formula": "CaPd2Si2", "space_group": "I4/mmm", "share_of_atoms": 0.5, "formation_energy_eV_per_atom": -0.815, "structure_is_from": "the Materials Project"}, {"formula": "LaPd2Si2", "space_group": "I4/mmm", "share_of_atoms": 0.5, "formation_energy_eV_per_atom": -0.958, "structure_is_from": "the Materials Project"}], "energy_above_that_mixture_meV_per_atom": 3}, "structure": {"cell": {"a": 4.254, "c": 9.871}, "sites": [["Ca", "1a", 0, 0, 0], ["La", "1d", 0.5, 0.5, 0.5], ["Pd", "4i", 0, 0.5, 0.2447], ["Si", "2g", 0, 0, 0.3768], ["Si", "2h", 0.5, 0.5, 0.1214]], "relaxed_in": "r²SCAN", "before_relaxation": {"source": "a calculated one, made by putting other elements into a structure from the Materials Project or the Crystallography Open Database and relaxing it with the learned potential PET-OMat", "space_group": "P4/mmm", "cell": {"a": 4.256, "c": 9.966}, "sites": [["Ca", "1a", 0, 0, 0], ["La", "1d", 0.5, 0.5, 0.5], ["Pd", "4i", 0, 0.5, 0.2451], ["Si", "2g", 0, 0, 0.3791], ["Si", "2h", 0.5, 0.5, 0.1189]]}}, "notes_on_the_results": {"notes": ["The formation energy is relative to fcc Ca, double hcp La, fcc Pd (ferromagnetic in r²SCAN, unlike the real metal; the moments lower that metal by about 10 meV per Pd atom) and diamond Si.", "No lower state came from starting with parallel spins."]}, "run_times": {"relaxation_and_ground_state": ["The learned potential PET-MAD, first guess at the structure, which DFT may not use (10 atoms): 15 s on 4 vCPUs (AMD EPYC).", "r²SCAN single point, 5 runs (10 atoms): from 12 s (192 k-points, light settings) to 19 s (192 k-points, spin-polarised, light settings) on 4 vCPUs (AMD EPYC), summing to 79 s.", "r²SCAN relaxation (10 atoms, 256 k-points, 5 steps): 11 s on 16 vCPUs (AMD EPYC).", "r²SCAN single point with band energies (10 atoms, 256 k-points, bands at 126 k-points): 11 s on 16 vCPUs (AMD EPYC).", "Together these used 12 vCPU-minutes."]}}